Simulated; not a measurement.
{"property": "adsorption energy beyond DFT", "adsorbate": "H2O", "adsorbate_name": "water", "adsorbate_formula": "H2O", "surface": "bare bixbyite Y₂O₃(111)", "series": ["Adsorption of the hydrides of C, N, O and F on bare bixbyite Y₂O₃(111), changing the element", "Adsorption of water and the alcohols, ROH, on bare bixbyite Y₂O₃(111), changing the group R", "Adsorption of OHx on bare bixbyite Y₂O₃(111), changing the number of H", "Adsorption of oxidants on bare bixbyite Y₂O₃(111), changing the oxidant", "Adsorption of H2O on bare oxides, changing the oxide", "Adsorption of H2O on bixbyite Y₂O₃(111), changing how the surface is ended"], "definition": "The energy of the slab with one adsorbate, less those of the relaxed clean slab and the free adsorbate, so that a negative one means binding. It has no zero-point, thermal or spin–orbit term.", "slab": "The slab was cut from the bulk crystal, with 3 trilayers, of which the lowest is held. Its back is bare and relaxed. Its cell has 72 O and 48 Y, and one adsorbate on one side, which is 0.52 per nm².", "structures": "A value beyond DFT is from single points on r²SCAN+rVV10's lattice and structures, and not at its own minimum. The structure with the adsorbate is the lowest found in which it stays whole, from poses that learned potentials proposed. Its O is bonded to 1 Y of the surface; 1 of its H is bonded to 1 Y of the surface. It donates 1 hydrogen bond.", "methods": {"RPA": "Exact exchange and the RPA's correlation on PBEsol's orbitals, with PAW, cutoffs of 570 eV for the orbitals and 200 eV for the response, and the DFT code's own corrections for that cutoff and for the mesh. It takes the whole slab, without spin, in a cell 20 Å high, with the Γ point, and the free adsorbate in a box. rSE adds renormalised single excitations.", "the functionals": "Plane-wave PAW DFT, with a dipole correction and Gaussian smearing of 0.01 eV, extrapolated to none. r²SCAN+rVV10 relaxed the slabs at a cutoff of 570 eV with the Γ point. rev-vdW-DF2, RPBE-D3, HSE06-D3 and ωB97M-V are self-consistent single points on those structures, at 510 eV (570 for ωB97M-V). D3 is the dftd3 library's, with zero damping for RPBE and Becke–Johnson damping for HSE06. The free adsorbate is in a box, at Γ. The DFT code's cutoffs are the middle of a smooth edge, and its single points have its search for lower electronic states. The slab's runs have no spin, and that with the adsorbate was tested for a magnetic state."}, "known_errors": {"beyond DFT": "This sort of face and adsorbate is unchecked against measurements. Against 13 measured energies of small molecules on bare TiO₂, RPA+rSE erred by 0.23 eV (29%) on average, nearly all by binding too strongly, which missed our marks; RPA erred by 0.06 eV (8%) on average, which met our marks; r²SCAN+rVV10 erred by 0.14 eV (18%) in the same cases. rSE can overshoot in bonds to a metal with an empty d shell. In 76 adsorptions on covalent faces, mostly weak ones (with a median of 0.4 eV), correcting a cluster to CCSD(T) moved RPA+rSE by 0.03 eV (6%) on average, and the RPA alone lay 0.09 eV (17%) from the result. In tests of convergence alone, a finer mesh or a higher response cutoff moved the RPA by 0.01 eV (1%) on average.", "the functionals": "Against 25 measured energies of small molecules on bare MgO, TiO₂ and ZnO, r²SCAN+rVV10 passed our check. It missed them by 0.12 eV on average (20% of their mean), always binding too strongly, and changes between like cases by 0.08 eV (23%). The other methods' errors in the energies were 9% in rev-vdW-DF2, 17% in RPBE-D3, 24% in HSE06-D3 and 19% in ωB97M-V. In 76 adsorptions of molecules on silicon and, less often, its oxide and nitride, mostly weak ones, the mean differences from our values corrected to CCSD(T) were 8% (0.05 eV) for r²SCAN+rVV10, 10% for rev-vdW-DF2, 12% for ωB97M-V, 15% for RPBE-D3 and 17% for HSE06-D3. In 70 random cases, two searches that were at least as thorough as this one differed by over 0.05 eV in five (by up to 1.2 eV, or about 50%), and in a sixth only one of them found a minimum with the molecule whole. So a lower structure is missed in a few per cent or more. In 25 cases, 1.3 to 2 times the area moved the energy by 0.02 eV on average (1%), and 0.19 at most. In 27 cases on nine crystalline faces, a slab half as thick again moved it by 0.01 eV on average (1%) and 0.08 at most, but on rutile TiO₂(110) the thickness moved it by up to 0.3 eV (12%)."}, "notes": ["In r²SCAN+rVV10 the search also met a lower product of a reaction, so the whole adsorbate is at best metastable."], "adsorption_energy_eV": {"RPA+rSE": -0.95, "RPA": -0.87, "r²SCAN+rVV10": -1.03, "rev-vdW-DF2": -0.93, "RPBE-D3": -0.81, "HSE06-D3": -0.99, "ωB97M-V": -0.99}, "agreement": "All the methods agree on the sign.", "parts_of_RPA+rSE_eV": {"without_correlation": -0.55, "RPA_correlation": -0.32, "single_excitations": -0.08}, "structure": {"about": "In Å, from the slab's nearest atom, with z along the outward normal.", "cell_ang": [[14.966, 0.0, 0.0], [-7.483, 12.961, 0.0], [0.0, 0.0, 25.0]], "adsorbate": ["O -1.57 1.13 1.60", "H -0.74 0.64 1.25", "H -1.29 1.71 2.32"], "nearest_atoms_of_the_slab": ["O 0.00 0.00 0.00", "Y -1.90 0.97 -0.83", "Y 1.57 1.41 -0.68", "O -0.42 2.53 -1.42", "O -2.38 -1.26 -0.98", "Y -0.19 -2.07 -0.67", "O -3.76 2.16 -1.03", "O 1.62 3.34 0.38", "O 3.21 0.10 0.06", "Y 0.03 4.55 -0.51"]}, "run_times": ["the RPA on PBEsol's orbitals, in the DFT code, 2 runs (120 to 123 atoms): 91 to 96 s each on one H200.", "the RPA on PBEsol's orbitals, for the free adsorbate, in the DFT code (3 atoms): 14 s on one H200."]}